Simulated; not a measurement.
{"material": "amorphous SiO₂ on monolayer MoTe₂", "family": "amorphous insulators on monolayer channels", "design": {"channel": "MoTe2", "host": "Si", "guest": null, "share": 0.2, "nitrogen": 0}, "what": "one periodic stack of amorphous SiO₂ and monolayer MoTe₂, with two interfaces", "formula": "Mo12H8O110Si53Te24", "method": "A stack is periodic, with one perfect trigonal prismatic sheet of 12 formula units between the two faces of a film of the insulator. The film was melted and quenched alone by the learned potential PET-MAD, with every mass set to 25 u, and four hydrogens on each face, which extra anions balance (two H₂O in an oxide). Restraints kept it within 21 Å, the anions apart, and each hydrogen on an anion near its face. That potential, with D3's dispersion, laid the sheet on the film and set the stack's height. Then r²SCAN+rVV10 relaxed its atoms for up to about eight steps at Γ, and r²SCAN at one other k-point lined up the sheet and the film's middle by the potentials at their atoms. The insulator's edges are medians over 6 cells of the glass alone, which PET-MAD quenched and r²SCAN relaxed. They are from PBE0 with 1/ε∞ of exact exchange, in one snapshot of PET-MAD's zero-point and 300 K vibrations. The sheet is cut from the 2H crystal, as r²SCAN+rVV10 relaxes that. Its edges are the free sheet's in HSE06, each moved as spin–orbit coupling moves r²SCAN's. The code is our DFT code, but for the crystal, the spin–orbit shifts and the glass's ε∞, which are VASP's.", "check_against_measurements": {"summary": "This method failed its check, against 20 barriers for holes by photoemission on MoS₂ and WS₂ of one or more layers. A change of insulator was 1.31 eV off (root mean square), where 0.5 was allowed and predicting no change gives 1.28. The values were 1.0 eV off, and the worst, one each of TiO₂ and ZnO, 2.5 eV. Three changes of channel on silica were 0.95 eV off, against 0.57. Six conduction edges by internal photoemission were from 0.4 eV too low to 1.4 eV too high. These figures are from before hydrogen was tethered to the anions in the melt. The channel's gap, which the barrier for electrons subtracts, is unchecked, as are the density, the permittivity and the bonds.", "properties": {}}, "caveats": ["The barriers rest on the dipoles of the film's faces, which the potential and the assumed amount of hydrogen set, and the standard errors leave that out. The potential feels no long-range field, and nothing keeps a film unpolarised. So a stack's barriers are for the film's middle, between faces whose own can differ by 2 eV. An insulator that is grown on a sheet may meet it quite differently, and its screening of the sheet's gap isn't included.", "A stack has a gap if r²SCAN gives it over 0.3 eV at its one k-point. The others are averaged in, and the mean is unsound if they are the majority.", "By our own rule, a cell is partly crystallised if its cations' strongest Bragg peak is over half a perfect crystal's. Glassy ones have 0.15 to 0.4 of it, and some lie between.", "The hybrid's gaps of these glasses can miss those of real films by about 2 eV either way. Silica's is 9.9 eV against a measured 8.9 (Afanas'ev and Stesmans, 2000).", "The quick quench leaves defects in some films, such as molecules of water, or silicon with under four anions."], "against_photoemission": "In this design's estimate for four sheets, against channels of more than one layer, the insulator's conduction edge over the channel's valence edge is 0.44 eV below one group's measured value.", "this_stack": {"electron_barrier_ev": 2.088, "hole_barrier_ev": 6.368, "r2scan_gap_at_one_k_point_ev": 1.525}, "mean_of_all_stacks": {"electron_barrier_ev": 2.482, "hole_barrier_ev": 5.974, "percent_with_a_gap": 100.0}, "partly_crystallised": false, "strongest_bragg_peak_of_the_cations": 0.173, "closest_pair_across_without_hydrogen": {"atoms": "Te–O", "angstrom": 3.04}, "hydrogens_on_no_anion": 0, "oxygens_with_two_or_more_hydrogens": 2, "silicons_with_under_four_anions": 0, "quench_ps": 13.8, "structure_from_learned_potential": {"lattice_angstrom": [[12.271, 0.0, 0.0], [-6.135, 10.627, 0.0], [0.0, 0.0, 29.277]], "sites_fractional": [["Mo", 0.1639, 0.655, 0.0588], ["Te", 0.8311, 0.322, 0.9981], ["Te", 0.8302, 0.3225, 0.1213], ["Mo", 0.331, 0.9877, 0.0585], ["Te", 0.9971, 0.6544, 0.9972], ["Te", 0.9977, 0.6557, 0.1202], ["Mo", 0.164, 0.1551, 0.059], ["Te", 0.8287, 0.8212, 0.9981], ["Te", 0.8315, 0.8213, 0.1206], ["Mo", 0.33, 0.4887, 0.0586], ["Te", 0.9952, 0.156, 0.9997], ["Te", 0.9977, 0.1555, 0.1208], ["Mo", 0.4968, 0.8219, 0.0592], ["Te", 0.1625, 0.4874, 0.9974], ["Te", 0.165, 0.4897, 0.1207], ["Mo", 0.4972, 0.3223, 0.0585], ["Te", 0.1647, 0.9881, 0.9975], ["Te", 0.1635, 0.9861, 0.1189], ["Mo", 0.6637, 0.6551, 0.0594], ["Te", 0.3296, 0.3212, 0.9973], ["Te", 0.3315, 0.3232, 0.1195], ["Mo", 0.8298, 0.988, 0.0599], ["Te", 0.4975, 0.6555, 0.9978], ["Te", 0.4961, 0.6546, 0.1204], ["Mo", 0.6645, 0.1558, 0.0595], ["Te", 0.3306, 0.8211, 0.9973], ["Te", 0.3298, 0.8216, 0.1203], ["Mo", 0.8309, 0.4887, 0.0592], ["Te", 0.4981, 0.1551, 0.9975], ["Te", 0.4962, 0.1554, 0.1201], ["Mo", 0.9968, 0.821, 0.0583], ["Te", 0.6646, 0.4895, 0.9976], ["Te", 0.6634, 0.4878, 0.1203], ["Mo", 0.9971, 0.3234, 0.0601], ["Te", 0.6643, 0.9885, 0.9982], ["Te", 0.6631, 0.9884, 0.1209], ["O", 0.1387, 0.3907, 0.6747], ["O", 0.4925, 0.2055, 0.7909], ["O", 0.7892, 0.9464, 0.7569], ["O", 0.9273, 0.7814, 0.8696], ["O", 0.5101, 0.8421, 0.397], ["O", 0.7128, 0.8671, 0.4453], ["Si", 0.3767, 0.4743, 0.7981], ["O", 0.3455, 0.1678, 0.2625], ["O", 0.0748, 0.2818, 0.4442], ["O", 0.8945, 0.6493, 0.5208], ["Si", 0.8051, 0.0434, 0.717], ["Si", 0.3972, 0.5369, 0.6181], ["Si", 0.7499, 0.622, 0.6994], ["O", 0.321, 0.1156, 0.6235], ["O", 0.1152, 0.2445, 0.8961], ["O", 0.5983, 0.0568, 0.4387], ["Si", 0.3166, 0.4032, 0.3626], ["O", 0.7592, 0.6931, 0.5808], ["O", 0.341, 0.8673, 0.5469], ["Si", 0.2908, 0.7027, 0.6624], ["Si", 0.9764, 0.0638, 0.635], ["O", 0.1033, 0.5801, 0.333], ["O", 0.9988, 0.3969, 0.4977], ["O", 0.8398, 0.2208, 0.4393], ["O", 0.6707, 0.8311, 0.8324], ["O", 0.3588, 0.1484, 0.431], ["O", 0.4561, 0.5146, 0.3452], ["O", 0.9201, 0.0604, 0.6851], ["O", 0.5174, 0.7969, 0.7663], ["Si", 0.9591, 0.3683, 0.551], ["O", 0.7861, 0.3559, 0.7606], ["Si", 0.0486, 0.6044, 0.2855], ["O", 0.7113, 0.2214, 0.6766], ["Si", 0.7981, 0.8766, 0.802], ["O", 0.0699, 0.2047, 0.6184], ["Si", 0.2955, 0.0272, 0.3984], ["Si", 0.9574, 0.6034, 0.559], ["O", 0.464, 0.4965, 0.6567], ["O", 0.7762, 0.2934, 0.2861], ["O", 0.9392, 0.4037, 0.6929], ["Si", 0.3753, 0.0588, 0.6631], ["Si", 0.469, 0.9324, 0.4225], ["O", 0.7027, 0.2101, 0.3696], ["O", 0.499, 0.3747, 0.7278], ["O", 0.4101, 0.1295, 0.7114], ["O", 0.8453, 0.7506, 0.6705], ["O", 0.6023, 0.5548, 0.4157], ["O", 0.5201, 0.8014, 0.5198], ["O", 0.1422, 0.8268, 0.328], ["O", 0.1543, 0.9124, 0.4086], ["O", 0.9383, 0.2439, 0.2412], ["Si", 0.0546, 0.8459, 0.3651], ["Si", 0.0827, 0.1559, 0.4456], ["O", 0.4814, 0.9928, 0.7586], ["O", 0.1611, 0.9399, 0.2446], ["Si", 0.9956, 0.9363, 0.8694], ["Si", 0.6546, 0.8696, 0.3963], ["O", 0.3605, 0.6325, 0.6417], ["Si", 0.3435, 0.2656, 0.45], ["O", 0.3076, 0.6416, 0.5184], ["O", 0.3925, 0.9776, 0.3895], ["O", 0.3377, 0.3588, 0.412], ["O", 0.0555, 0.8024, 0.7956], ["O", 0.928, 0.7074, 0.3731], ["O", 0.2327, 0.9337, 0.6693], ["Si", 0.6391, 0.0802, 0.6528], ["O", 0.112, 0.1049, 0.2854], ["O", 0.3592, 0.9726, 0.2887], ["O", 0.4618, 0.5753, 0.4807], ["Si", 0.1809, 0.9831, 0.6262], ["Si", 0.7877, 0.6882, 0.5267], ["O", 0.9545, 0.0396, 0.465], ["Si", 0.7928, 0.0714, 0.5697], ["Si", 0.3847, 0.797, 0.5116], ["O", 0.2409, 0.8366, 0.8519], ["O", 0.1157, 0.1369, 0.3937], ["O", 0.3838, 0.4994, 0.7431], ["O", 0.9371, 0.6501, 0.6088], ["O", 0.2378, 0.4245, 0.8184], ["Si", 0.524, 0.753, 0.8182], ["Si", 0.9816, 0.3367, 0.4479], ["Si", 0.1958, 0.087, 0.247], ["Si", 0.4238, 0.8437, 0.7474], ["O", 0.7058, 0.6047, 0.332], ["Si", 0.8169, 0.6605, 0.6244], ["O", 0.4102, 0.3654, 0.8098], ["O", 0.4229, 0.774, 0.8486], ["O", 0.4704, 0.3635, 0.477], ["Si", 0.2092, 0.8669, 0.2787], ["O", 0.7621, 0.4389, 0.3491], ["Si", 0.2112, 0.7976, 0.5753], ["Si", 0.0871, 0.4656, 0.7049], ["O", 0.6794, 0.0617, 0.6018], ["O", 0.1417, 0.9876, 0.8545], ["O", 0.2931, 0.7638, 0.7757], ["Si", 0.4438, 0.6452, 0.524], ["Si", 0.0895, 0.4556, 0.3583], ["O", 0.6661, 0.5776, 0.5021], ["O", 0.921, 0.9734, 0.8318], ["Si", 0.49, 0.4964, 0.7102], ["Si", 0.1355, 0.3536, 0.621], ["O", 0.8183, 0.7561, 0.7913], ["O", 0.676, 0.9973, 0.6874], ["O", 0.4922, 0.041, 0.648], ["O", 0.3928, 0.8146, 0.6944], ["Si", 0.283, 0.7412, 0.8305], ["O", 0.5424, 0.2195, 0.3156], ["O", 0.2134, 0.3583, 0.2342], ["O", 0.8794, 0.5755, 0.8168], ["O", 0.2242, 0.4633, 0.3635], ["O", 0.8347, 0.8263, 0.5072], ["O", 0.0352, 0.9569, 0.3459], ["Si", 0.7245, 0.1282, 0.4072], ["O", 0.1773, 0.5951, 0.8385], ["O", 0.4758, 0.6, 0.5717], ["Si", 0.8169, 0.9362, 0.4851], ["O", 0.8187, 0.5747, 0.734], ["O", 0.2907, 0.0918, 0.3466], ["O", 0.714, 0.5347, 0.6526], ["Si", 0.1466, 0.1168, 0.3409], ["Si", 0.7846, 0.4818, 0.7773], ["O", 0.7654, 0.0012, 0.5207], ["O", 0.1062, 0.6743, 0.5487], ["Si", 0.5105, 0.3427, 0.7812], ["O", 0.9923, 0.3366, 0.3257], ["Si", 0.8301, 0.5919, 0.3382], ["O", 0.7402, 0.0183, 0.3806], ["O", 0.0712, 0.4118, 0.5883], ["O", 0.6272, 0.619, 0.7211], ["O", 0.6493, 0.4411, 0.799], ["Si", 0.9235, 0.3357, 0.2778], ["O", 0.0569, 0.9925, 0.6345], ["O", 0.9218, 0.6144, 0.2942], ["O", 0.2446, 0.7552, 0.6221], ["O", 0.0039, 0.3555, 0.8405], ["O", 0.3756, 0.8538, 0.4631], ["O", 0.8408, 0.1814, 0.7386], ["Si", 0.5988, 0.6064, 0.3648], ["Si", 0.4149, 0.0786, 0.7614], ["O", 1.0, 0.4761, 0.2552], ["O", 0.2779, 0.9983, 0.7836], ["Si", 0.5497, 0.5158, 0.4677], ["Si", 0.6945, 0.2941, 0.33], ["Si", 0.1279, 0.4608, 0.8131], ["O", 0.2758, 0.4088, 0.6021], ["O", 0.6433, 0.7558, 0.3654], ["O", 0.2083, 0.1925, 0.4761], ["O", 0.1586, 0.8941, 0.5825], ["O", 0.4776, 0.6048, 0.822], ["O", 0.161, 0.726, 0.2579], ["Si", 0.8159, 0.2904, 0.7168], ["Si", 0.1819, 0.9071, 0.8213], ["O", 0.9941, 0.9988, 0.9175], ["O", 0.8629, 0.0103, 0.5984], ["Si", 0.916, 0.7225, 0.8178], ["O", 0.1764, 0.1418, 0.1998], ["O", 0.1682, 0.6116, 0.6922], ["O", 0.2497, 0.2776, 0.3314], ["O", 0.8722, 0.2195, 0.558], ["O", 0.0232, 0.4412, 0.4075], ["O", 0.096, 0.4548, 0.7598], ["Si", 0.3984, 0.1177, 0.3029], ["O", 0.8935, 0.4521, 0.5608], ["H", 0.228, 0.3395, 0.2652], ["H", 0.9322, 0.1677, 0.253], ["H", 0.1885, 0.2267, 0.207], ["H", 0.1277, 0.3423, 0.2347], ["H", 0.0633, 0.2728, 0.8808], ["H", 0.0372, 0.0912, 0.9131], ["H", 0.9363, 0.2974, 0.8209], ["H", 0.1851, 0.2697, 0.8756]]}, "structure_after_r2scan": {"lattice_angstrom": [[12.271, 0.0, 0.0], [-6.135, 10.627, 0.0], [0.0, 0.0, 29.277]], "sites_fractional": [["Mo", 0.1665, 0.6528, 0.058], ["Te", 0.8324, 0.3194, 0.9969], ["Te", 0.8313, 0.32, 0.1205], ["Mo", 0.3338, 0.9842, 0.0576], ["Te", 0.9987, 0.6513, 0.9963], ["Te", 0.9991, 0.6526, 0.1192], ["Mo", 0.167, 0.1522, 0.058], ["Te", 0.8292, 0.8169, 0.9969], ["Te", 0.8325, 0.8177, 0.1197], ["Mo", 0.3314, 0.4855, 0.0577], ["Te", 0.9968, 0.1548, 0.9995], ["Te", 0.9989, 0.1527, 0.1191], ["Mo", 0.4986, 0.8191, 0.0581], ["Te", 0.1646, 0.4856, 0.9965], ["Te", 0.1669, 0.4876, 0.1201], ["Mo", 0.4997, 0.3195, 0.0578], ["Te", 0.1675, 0.9851, 0.9966], ["Te", 0.1657, 0.9828, 0.1179], ["Mo", 0.6649, 0.6511, 0.0585], ["Te", 0.3327, 0.3189, 0.9963], ["Te", 0.3336, 0.3202, 0.1186], ["Mo", 0.83, 0.9835, 0.0587], ["Te", 0.499, 0.6523, 0.9967], ["Te", 0.4978, 0.6516, 0.1195], ["Mo", 0.6669, 0.1527, 0.0584], ["Te", 0.3328, 0.8181, 0.9961], ["Te", 0.3325, 0.8189, 0.1197], ["Mo", 0.8316, 0.4852, 0.0582], ["Te", 0.5006, 0.1525, 0.9966], ["Te", 0.4986, 0.152, 0.1193], ["Mo", 0.9978, 0.8177, 0.0573], ["Te", 0.6659, 0.4861, 0.9965], ["Te", 0.6651, 0.4848, 0.1198], ["Mo", 0.9985, 0.3226, 0.0592], ["Te", 0.6658, 0.9856, 0.9968], ["Te", 0.6648, 0.9851, 0.12], ["O", 0.1396, 0.3878, 0.6755], ["O", 0.4924, 0.2064, 0.7894], ["O", 0.7886, 0.9441, 0.7556], ["O", 0.9305, 0.7837, 0.8681], ["O", 0.508, 0.8425, 0.4009], ["O", 0.7145, 0.8668, 0.4459], ["Si", 0.3778, 0.4766, 0.798], ["O", 0.3453, 0.1684, 0.2636], ["O", 0.0728, 0.2806, 0.4432], ["O", 0.8915, 0.647, 0.5206], ["Si", 0.8034, 0.0421, 0.7166], ["Si", 0.3964, 0.5376, 0.6175], ["Si", 0.7505, 0.6228, 0.6994], ["O", 0.3205, 0.1166, 0.6221], ["O", 0.1312, 0.2429, 0.8963], ["O", 0.5966, 0.0586, 0.4413], ["Si", 0.3153, 0.4052, 0.3632], ["O", 0.7599, 0.6945, 0.581], ["O", 0.342, 0.8648, 0.5511], ["Si", 0.2866, 0.7001, 0.6625], ["Si", 0.9756, 0.0638, 0.6346], ["O", 0.0997, 0.5805, 0.3345], ["O", 0.0035, 0.3975, 0.4986], ["O", 0.8382, 0.2217, 0.4418], ["O", 0.6716, 0.8335, 0.8313], ["O", 0.3586, 0.1516, 0.4317], ["O", 0.4551, 0.5172, 0.3461], ["O", 0.9192, 0.0619, 0.6844], ["O", 0.5178, 0.7978, 0.7648], ["Si", 0.9617, 0.369, 0.5516], ["O", 0.7859, 0.3559, 0.7599], ["Si", 0.0471, 0.6052, 0.2864], ["O", 0.7103, 0.221, 0.6763], ["Si", 0.7991, 0.8765, 0.8014], ["O", 0.0691, 0.2043, 0.6175], ["Si", 0.2944, 0.0292, 0.3994], ["Si", 0.9563, 0.6027, 0.5586], ["O", 0.4659, 0.5032, 0.6568], ["O", 0.7737, 0.2924, 0.2887], ["O", 0.9396, 0.4002, 0.6923], ["Si", 0.3765, 0.0617, 0.6618], ["Si", 0.4672, 0.9346, 0.4251], ["O", 0.7007, 0.2146, 0.3729], ["O", 0.4997, 0.3771, 0.7269], ["O", 0.4124, 0.1334, 0.7097], ["O", 0.8467, 0.7509, 0.6704], ["O", 0.6036, 0.5581, 0.4158], ["O", 0.5198, 0.8023, 0.5208], ["O", 0.1438, 0.8284, 0.3302], ["O", 0.1536, 0.9146, 0.4104], ["O", 0.9335, 0.2462, 0.241], ["Si", 0.0545, 0.8472, 0.3664], ["Si", 0.0842, 0.1568, 0.446], ["O", 0.4813, 0.994, 0.7562], ["O", 0.1603, 0.9399, 0.2474], ["Si", 0.9976, 0.9385, 0.8686], ["Si", 0.6526, 0.8711, 0.3977], ["O", 0.3551, 0.6324, 0.6386], ["Si", 0.3437, 0.2689, 0.4506], ["O", 0.3071, 0.6425, 0.5191], ["O", 0.3916, 0.979, 0.3916], ["O", 0.3381, 0.3635, 0.4133], ["O", 0.0559, 0.8024, 0.7936], ["O", 0.927, 0.709, 0.3746], ["O", 0.2342, 0.9365, 0.6687], ["Si", 0.6385, 0.0803, 0.6524], ["O", 0.1135, 0.1066, 0.2867], ["O", 0.36, 0.973, 0.2907], ["O", 0.4608, 0.578, 0.4798], ["Si", 0.181, 0.9845, 0.6258], ["Si", 0.7876, 0.6897, 0.5269], ["O", 0.956, 0.0408, 0.4658], ["Si", 0.7932, 0.0719, 0.5695], ["Si", 0.3842, 0.7982, 0.5136], ["O", 0.2432, 0.841, 0.8495], ["O", 0.1194, 0.1364, 0.3951], ["O", 0.3836, 0.5013, 0.7427], ["O", 0.9363, 0.6492, 0.6084], ["O", 0.2402, 0.4287, 0.8184], ["Si", 0.525, 0.7551, 0.8171], ["Si", 0.9814, 0.337, 0.4483], ["Si", 0.1954, 0.0872, 0.2477], ["Si", 0.4237, 0.844, 0.746], ["O", 0.706, 0.609, 0.3325], ["Si", 0.8169, 0.6606, 0.6245], ["O", 0.4107, 0.3668, 0.8089], ["O", 0.4234, 0.7759, 0.8468], ["O", 0.4715, 0.3669, 0.4775], ["Si", 0.2095, 0.8674, 0.2805], ["O", 0.7608, 0.442, 0.3504], ["Si", 0.2074, 0.7955, 0.5766], ["Si", 0.0864, 0.4612, 0.7062], ["O", 0.6801, 0.063, 0.6013], ["O", 0.1424, 0.9907, 0.8517], ["O", 0.2935, 0.7647, 0.7741], ["Si", 0.4433, 0.6459, 0.5238], ["Si", 0.0868, 0.4558, 0.3588], ["O", 0.6647, 0.582, 0.5023], ["O", 0.9218, 0.9738, 0.8304], ["Si", 0.4907, 0.4994, 0.7103], ["Si", 0.1364, 0.353, 0.6216], ["O", 0.8181, 0.7555, 0.7902], ["O", 0.6746, 0.9963, 0.6866], ["O", 0.4919, 0.0414, 0.6466], ["O", 0.3925, 0.8135, 0.6929], ["Si", 0.2835, 0.7437, 0.8292], ["O", 0.5409, 0.2209, 0.318], ["O", 0.2035, 0.3543, 0.2334], ["O", 0.8806, 0.5764, 0.8158], ["O", 0.2219, 0.4639, 0.3643], ["O", 0.8377, 0.8291, 0.5081], ["O", 0.0348, 0.9578, 0.3471], ["Si", 0.7222, 0.1308, 0.4094], ["O", 0.1765, 0.5981, 0.8368], ["O", 0.475, 0.5986, 0.5709], ["Si", 0.8185, 0.9375, 0.4854], ["O", 0.8191, 0.5734, 0.7329], ["O", 0.2904, 0.0923, 0.3476], ["O", 0.713, 0.5354, 0.6524], ["Si", 0.1482, 0.1174, 0.3415], ["Si", 0.7855, 0.4824, 0.7768], ["O", 0.7652, 0.0022, 0.5205], ["O", 0.1051, 0.6754, 0.5478], ["Si", 0.5108, 0.3441, 0.7804], ["O", 0.9902, 0.3366, 0.3266], ["Si", 0.8299, 0.5949, 0.3389], ["O", 0.7365, 0.0203, 0.3826], ["O", 0.0724, 0.4131, 0.5895], ["O", 0.6287, 0.6211, 0.7212], ["O", 0.6498, 0.4422, 0.798], ["Si", 0.9206, 0.3356, 0.2786], ["O", 0.0569, 0.9933, 0.6344], ["O", 0.9216, 0.6183, 0.2953], ["O", 0.2292, 0.7477, 0.6242], ["O", 0.0087, 0.3589, 0.844], ["O", 0.3739, 0.8588, 0.4664], ["O", 0.8386, 0.1794, 0.7382], ["Si", 0.5981, 0.6094, 0.3648], ["Si", 0.4149, 0.08, 0.7597], ["O", 0.9965, 0.4764, 0.2569], ["O", 0.277, 0.9991, 0.7807], ["Si", 0.5493, 0.5186, 0.4673], ["Si", 0.6931, 0.2964, 0.3319], ["Si", 0.1275, 0.4608, 0.8142], ["O", 0.2764, 0.4068, 0.6024], ["O", 0.6403, 0.7584, 0.366], ["O", 0.2092, 0.197, 0.4775], ["O", 0.1564, 0.8937, 0.5824], ["O", 0.4811, 0.6074, 0.8207], ["O", 0.1615, 0.7266, 0.2601], ["Si", 0.8153, 0.2893, 0.7167], ["Si", 0.1817, 0.9091, 0.8193], ["O", 0.994, 0.9974, 0.9166], ["O", 0.8627, 0.0095, 0.5978], ["Si", 0.9177, 0.7239, 0.817], ["O", 0.1741, 0.1376, 0.2004], ["O", 0.1695, 0.6075, 0.6943], ["O", 0.2503, 0.2786, 0.3331], ["O", 0.8748, 0.2203, 0.5586], ["O", 0.0209, 0.4413, 0.4084], ["O", 0.0907, 0.4471, 0.7608], ["Si", 0.3983, 0.1183, 0.3035], ["O", 0.8946, 0.4518, 0.5607], ["H", 0.2123, 0.3333, 0.2647], ["H", 0.8976, 0.1573, 0.2455], ["H", 0.1866, 0.2231, 0.2056], ["H", 0.1156, 0.3311, 0.231], ["H", 0.083, 0.2795, 0.8844], ["H", 0.0427, 0.0902, 0.9144], ["H", 0.938, 0.2935, 0.8278], ["H", 0.2001, 0.2681, 0.8753]]}, "definitions": "The barrier for holes is the channel's valence edge less the insulator's, and that for electrons is the insulator's conduction edge less the channel's. By our own rule, the glass's valence edge passes over one filled level for every 20 anions, which in oxides usually puts it 0.2 to 0.7 eV under the highest, and with nitrogen can put it further. Its conduction edge passes over up to as many empty levels that are spread over fewer than ten atoms.", "run_times": ["r²SCAN and HSE06 on the channel in our DFT code, 2 runs (3 to 12 atoms): 17 to 235 s each on 16 vCPUs (AMD EPYC, Intel Xeon).", "melt, quench and vibrations of the glass with PET-MAD, 6 runs (117 atoms): 2,438 to 2,602 s each on 4 vCPUs (AMD EPYC).", "r²SCAN relaxation of the glass in our DFT code, 6 runs (117 atoms): 114 to 294 s each on 16 vCPUs (AMD EPYC, Intel Xeon).", "levels of the glass in our DFT code, once with HSE06 and twice with dielectric-dependent PBE0, 6 runs (117 atoms): 205 to 374 s each on 16 vCPUs (AMD EPYC, Intel Xeon).", "melt and quench of the film with PET-MAD, 16 runs (171 atoms): 975 to 2,880 s each on 4 vCPUs (AMD EPYC, Intel Xeon).", "relaxation of the sheet on the film with PET-MAD and D3, 16 runs (207 atoms): 153 to 1,150 s each on 4 vCPUs (AMD EPYC, Intel Xeon).", "r²SCAN+rVV10 relaxation of the stack in our DFT code, 16 runs (207 atoms): 90 to 247 s each on 16 vCPUs (AMD EPYC, Intel Xeon)."]}